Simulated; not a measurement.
{"formula": "HgZn2Te3", "space_group": "Cc", "property": "point defect", "of": {"defect": "Hg on Zn's site", "site": ["Zn", "4a", 0.0021, 0.2538, 0.5027]}, "method": {"name": "HSE06 supercell at one k-point, with the atoms held where r²SCAN+rVV10 left them after a search in PBEsol, and corrected for its size", "program": "VASP 6.6.1, with our DFT code for the band gap and the permittivities, and pydefect 0.10.1 for the correction"}, "notes": ["Charges from +2 to −2 were calculated, in a supercell of 48 atoms whose images lie 11.6 Å apart. There, at one mean-value k-point, away from Γ, VASP relaxed 16 defect structures with PBEsol, and then, with r²SCAN+rVV10, the best at each charge that the defect held. A relaxation stops, often at its first step in the second functional, once it is predicted to gain under 4 meV more in the first or 8 meV in the second, and that gain is counted. One that runs out of steps may have up to 50 meV left. The size correction (after Kumagai and Oba) uses a static permittivity of 13.3 to 13.6 by axis. Of two sites it is on the one that is lowest at a charge of 0, by 0.02 eV in PBEsol. Its other charges were started only there, and on another site its levels may differ.", "An electron that might trap itself beside it wasn't sought. Only the nearest neighbours are listed, so longer bonds may be left out.", "The remaining notes are on the crystal's structure and ground state.", "Without spin–orbit coupling, a narrow gap in r²SCAN+rVV10 of a compound of Sb, Te, Hg or Tl can be too wide as well as too narrow.", "With spin–orbit coupling a gap in r²SCAN+rVV10 is usually too narrow, so it needn't be nearer the real one than the gap without."], "values": {"host_band_gap_eV": 1.44, "stable_charges": [0], "transition_levels": []}, "structure": {"cell": {"a": 7.609, "b": 13.22, "c": 7.603, "beta": 109.23}, "sites": [["Hg", "4a", 0, 0.0868, 0], ["Zn", "4a", 0.0021, 0.2538, 0.5027], ["Zn", "4a", 0.0018, 0.417, 0.0013], ["Te", "4a", 0.1088, 0.418, 0.3689], ["Te", "4a", 0.1344, 0.2604, 0.871], ["Te", "4a", 0.1372, 0.0925, 0.3911]], "relaxed_in": "r²SCAN+rVV10", "starting_structure": "a calculated one from the Alexandria database"}, "ground_state": {"method": "r²SCAN+rVV10", "program": "our DFT code", "energy_above_hull_meV_per_atom": 4, "magnetic_order": "none"}, "notes_on_the_results": {"notes": ["VASP then ran HSE06 on one of the defect's structures and on the perfect cell, with the atoms held. Those are the states that were stable in r²SCAN or might become so, and the hybrid hasn't tested any other charge. The valence-band top is the perfect cell's highest level, moved by r²SCAN's step from its k-point to the true top, and the gap of 1.4 eV is HSE06's by our DFT code. These values leave out spin–orbit coupling, which narrows the ground state's gap by 0.26 eV.", "The defect is neutral at every Fermi level, with no level found in the gap. No positive state was found to be stable in the gap. No negative state was found to be stable in the gap.", "Counting from the valence-band top, the study from r²SCAN+rVV10's energies, in the same gap, has no level in the gap.", "At a charge of 0, it has 4 Te at 2.77 to 2.81 Å, where Zn had 4 Te at 2.64 Å."], "on_the_method": {"known_error": "This sort of defect wasn't checked systematically, but donors' levels deeper than 0.1 eV were 0.3 eV from measured ones on average, and anion vacancies' 0.5 eV."}}, "run_times": {"this_property": ["Our DFT code, r²SCAN single point, 2 runs (12 atoms): 9 s (3×3×3 k-mesh) and 48 s (5×5×5 k-mesh) on 4 vCPUs.", "Our DFT code, r²SCAN single point with band energies (12 atoms, 4×4×4 k-mesh, bands at 94 k-points): 43 s on 4 vCPUs (Intel Xeon 6975P-C).", "Our DFT code, r²SCAN single point with band energies (12 atoms, 4×4×4 k-mesh, bands at 5 k-points): 3 s on one H100 GPU.", "Our DFT code, HSE06 single point (12 atoms, 36 k-points): 3.5 min on 16 vCPUs (Intel Xeon).", "Our DFT code, r²SCAN single point with band energies (12 atoms, 4×4×4 k-mesh, bands at 4 k-points): 14 s on 4 vCPUs (AMD EPYC 9R45).", "Our DFT code, r²SCAN DFPT Γ-point phonons, permittivity and Born charges with their ground state (12 atoms, 4×4×4 k-mesh, further k-points of its own for the field's response): 18 min on 4 vCPUs (Intel Xeon 6975P-C).", "pydefect, finite-size charge corrections, 12 runs: 2 s each on 4 vCPUs (AMD EPYC), summing to 24 s.", "Its runs, timed or not, include those on the perfect crystal, and the semilocal search for the defect's structures."]}}